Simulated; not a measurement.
{"subject": "Segregation of N as an interstitial to the coincidence interface of B20 CoSi(001) with Ti(0001)", "series": ["Guests as interstitials at the coincidence interface of B20 CoSi(001) with Ti(0001), in which the guest changes", "N as an interstitial at the interfaces of CoSi (B20), in which the other material or the faces that meet changes"], "method": "Plane-wave PAW r²SCAN, at a cutoff of 510 eV, with no spin–orbit coupling, zero-point energy or entropy. The periodic cell has 204 sites and one guest for every 1.15 nm² of the interface, 8.8 Å from its images. Its size is fixed, and its second interface, whose atoms are held, is 13.6 Å away across the CoSi. The learned potential PET-MAD proposed forms at the interface from 66 starts. r²SCAN relaxed 6 of those forms, mostly the likeliest to be lowest. The perfect crystal, in a cell of 128 sites, was searched likewise. Throughout, the perfect crystal included, the guest is an added atom. It may prefer another sort of site, which isn't compared here. A guest beside a vacancy wasn't tried, and a large one may lie lower there. Nor was it tried on the sites of the Ti or inside that, where it may lie lower. Relaxations ran to 0.015 eV/Å, looser than the program's default, on 3 k-points with a Gaussian smearing of 0.25 eV. Each energy is a single point on 22 k-points, at a smearing of 0.15 eV, with a search for lower electronic states, extrapolated to no smearing. In those the program solves a few k-points and interpolates to the rest, which isn't its default, and the search's trials take a coarser mesh. The other cells' meshes are about as dense. The other methods are such single points on r²SCAN's lowest structures, scaled to their own volume of CoSi: PBEsol (480 eV, lengths × 1.0007) and RPBE (480 eV, lengths × 1.0174). Neighbours are an element's atoms up to 1.25 times as far as its nearest. A Bader charge is left out where the program warned that the basins are ill-defined. A segregation energy is a form's energy less that of the guest's lowest form in the perfect crystal, so a negative one means that the interface binds it. Whether the guest would dissolve or precipitate isn't tested.", "known_errors": "In our tests on 6 cases at interfaces, twice the area moved the lowest segregation energy by 0.04 eV on average (8% of the mean size, and at most 0.11 eV), and the change in the work of separation by 0.07 eV on average (8% of the mean size, and at most 0.18 eV). Harder searches on other potentials found a form over 0.05 eV lower, in the bulk or at the interface, in none of 20 random cases, and on the faces in 4 of 20. None of those tests had a compound wire or SiO2. An added guest in a conducting compound has many forms. ", "lab_check": "Too few measurements could be compared to pass or fail our segregation energies at interfaces. Against the only one, a loosely measured enthalpy at Al's interface with Al₂O₃, r²SCAN bound the guest too weakly, by 57% of the measured size.", "clean_interface": {"method": "r²SCAN", "surface_cells_of_wire_and_partner": [6, 15], "angle_between_their_shortest_lattice_vectors_deg": 0.0, "wire_strain_percent": 0, "partner_principal_strains_percent": [3.4, -0.5], "wire_thickness_A": 13.6, "partner_thickness_A": 8.8, "wire_atoms_in_a_full_layer": 24, "wire_atoms_added_at_the_interface": 0, "wires_outer_layers": [{"atoms": 24, "spacing_from_the_partners_first_layer_A": 2.34}], "pairs_across_the_interface": {"Co-Ti": {"shortest_A": 2.24, "within_3.43_A": {"pairs_per_nm2": 28.6, "mean_A": 2.86}}, "Si-Ti": {"shortest_A": 2.48, "within_3.25_A": {"pairs_per_nm2": 24.3, "mean_A": 2.77}}}, "work_of_separation_J_m2": 3.89, "work_of_parting_one_layer_within_the_wire_J_m2": 3.43, "partner": "Every layer of it has distorted, by 0.4 to 0.59 Å.", "doubts": ["Some of these results are doubtful; see the notes after them."], "found_by": "learned potentials' searches over translations and the number of the wire's formula units, with the lowest forms relaxed in r²SCAN. The orientation and termination were chosen, and the interface was kept sharp.", "notes_on_the_results": {"doubts": ["It has an electronic state 0.20 eV a cell below the one in which it was relaxed."]}}, "doubts": ["Some of these results are doubtful; see the notes after them."], "in_the_perfect_crystal": [{"form": "interstitial", "r²SCAN": {"nearest_site_of_the_clean_cell_A": 1.31, "guest_to_neighbours_A": {"Si": [1.69, 1.7], "Co": [1.8, 1.98, 2.07]}, "guest_Voronoi_volume_A3": 7.5, "largest_move_of_the_host_A": 0.4, "guest_Bader_charge_e": -2.02}}], "at_the_interface": [{"form": "interstitial, 1.1 Å from the plane, towards the Ti", "such_places_per_nm2": 0.87, "r²SCAN": {"nearest_site_of_the_clean_cell_A": 1.68, "guest_to_neighbours_A": {"Ti": [1.95, 2.01, 2.1, 2.16, 2.24], "Co": [2.02]}, "guest_Voronoi_volume_A3": 9.1, "largest_move_of_the_host_A": 0.27, "segregation_energy_eV": -5.69}}, {"form": "interstitial, 1.2 Å from the plane, towards the Ti", "such_places_per_nm2": 0.87, "r²SCAN": {"nearest_site_of_the_clean_cell_A": 0.96, "guest_to_neighbours_A": {"Ti": [1.95, 1.97, 1.99, 2.04, 2.26]}, "guest_Voronoi_volume_A3": 10.1, "largest_move_of_the_host_A": 1.14, "segregation_energy_eV": -5.32}}, {"form": "interstitial, 1.0 Å from the plane, towards the Ti", "such_places_per_nm2": 0.87, "r²SCAN": {"nearest_site_of_the_clean_cell_A": 1.74, "guest_to_neighbours_A": {"Si": [1.9], "Ti": [1.98, 2.01, 2.1, 2.16, 2.27]}, "guest_Voronoi_volume_A3": 9.0, "largest_move_of_the_host_A": 0.26, "segregation_energy_eV": -5.18}}, {"form": "interstitial, 1.2 Å from the plane, towards the Ti", "such_places_per_nm2": 0.87, "r²SCAN": {"nearest_site_of_the_clean_cell_A": 1.51, "guest_to_neighbours_A": {"Ti": [1.89, 1.9, 1.95, 1.97]}, "guest_Voronoi_volume_A3": 10.7, "largest_move_of_the_host_A": 0.46, "segregation_energy_eV": -5.17}}, {"form": "interstitial, 0.6 Å from the plane, towards the Ti", "such_places_per_nm2": 0.87, "r²SCAN": {"nearest_site_of_the_clean_cell_A": 1.86, "guest_to_neighbours_A": {"Si": [2.02], "Ti": [2.1, 2.14, 2.15, 2.23, 2.28], "Co": [2.19]}, "guest_Voronoi_volume_A3": 9.3, "largest_move_of_the_host_A": 0.75, "guest_Bader_charge_e": -1.87, "segregation_energy_eV": -4.99}}, {"form": "interstitial, 1.0 Å from the plane, towards the Ti", "such_places_per_nm2": 0.87, "r²SCAN": {"nearest_site_of_the_clean_cell_A": 1.63, "guest_to_neighbours_A": {"Si": [1.92], "Ti": [1.97, 2.03, 2.13, 2.19, 2.25]}, "guest_Voronoi_volume_A3": 9.1, "largest_move_of_the_host_A": 0.36, "guest_Bader_charge_e": -2.02, "segregation_energy_eV": -4.97}}], "lowest_form": {"segregation_energy_eV": {"r²SCAN": -5.69, "PBEsol": -5.6, "RPBE": -5.14}, "agreement": "The methods agree on the sign. In r²SCAN, PBEsol and RPBE the interface binds the guest. They span 0.55 eV, or 10% of the largest."}, "cohesion": {"method": "The cell is parted between its two materials by 13 Å of vacuum, with a dipole correction, and relaxed. The change in the work of separation is the guest's energy on the faces less that in its lowest form at the interface (Rice and Wang's measure), so a positive one strengthens it and a negative one embrittles it. This is ideal brittle parting, with no plasticity, and it matters only as far as the guest gathers there. r²SCAN relaxed 6 of the potential's forms on the faces. The two materials stay joined at the cell's second interface.", "lab_check": "This sort missed its lab check, of the sign of a guest's effect on adhesion. With the guest in the lowest form that counted on either face, r²SCAN (in some cases r²SCAN+rVV10) had the right sign in 12 of 13 cases where it lowers a measured adhesion, and in 6 of 11 where it raises one (3 of 11 before we found values on oxides' faces unsound, and stopped counting them). With the guest kept on the wire's face those were 9 of 13 and 9 of 11. Most of the measurements are loose, and a bare face can be far more reactive than a real one.", "doubts": ["Some of these results are doubtful; see the notes after them."], "with_the_guest_on_the_face_of_the_wire": {"form": "added, 0.6 Å beyond the outermost plane of the face of CoSi", "r²SCAN": {"guest_to_neighbours_A": {"Si": [1.71, 1.76], "Co": [2.05, 2.33]}, "largest_move_of_the_host_A": 0.28, "guest_Bader_charge_e": -2.04, "change_in_work_function_eV": 0.11, "segregation_energy_eV": -3.16}, "change_in_work_of_separation_eV_per_guest": {"r²SCAN": 2.53, "PBEsol": 2.81, "RPBE": 2.33}, "at_this_coverage": {"r²SCAN": {"J_m2": 0.35, "percent_of_the_clean_work": 9.0}}, "agreement": "The methods agree on the sign. In r²SCAN, PBEsol and RPBE it raises the work of this parting, which isn't the easiest. They span 0.48 eV, or 17% of the largest."}, "with_the_guest_on_the_face_of_the_other_material": {"form": "added, in the outermost plane of the face of Ti", "r²SCAN": {"guest_to_neighbours_A": {"Ti": [1.98, 1.99, 2.03, 2.14, 2.24]}, "largest_move_of_the_host_A": 0.55, "change_in_work_function_eV": 0.0, "segregation_energy_eV": -6.36}, "change_in_work_of_separation_eV_per_guest": {"r²SCAN": -0.67, "PBEsol": -0.69, "RPBE": -0.79}, "at_this_coverage": {"r²SCAN": {"J_m2": -0.09, "percent_of_the_clean_work": -2.4}}, "agreement": "The methods agree on the sign. In r²SCAN, PBEsol and RPBE it lowers the work of separation of the interface. They span 0.12 eV, or 15% of the largest."}, "notes_on_the_results": {"doubts": ["In r²SCAN, PBEsol and RPBE, on the faces, the cell without the guest is magnetic, and the guest can change its moments.", "The clean CoSi parts more easily within itself, so this isn't where the joint would break, and its own atoms may also gain by staying on the other face."]}}, "structure": {"about": "The lowest form at the interface, relaxed in r²SCAN, in Å, from the guest outwards. The interface is normal to z.", "cell": [[8.764, 0.0, 0.0], [-4.382, 13.147, 0.0], [-0.557, 0.852, 22.426]], "atoms": "N 0.00 0.00 0.00; Ti 1.08 -1.59 -0.34; Ti -0.71 1.86 0.26; Co -0.21 -0.13 -2.01; Ti -0.62 -0.43 1.96; Ti 1.78 1.13 -0.44; Ti -2.02 -0.91 -0.31; Ti 1.97 0.01 2.05; Si -1.24 1.94 -2.18; Si -1.00 -2.53 -2.04; Si 2.01 -0.31 -2.74; Co 1.14 1.85 -2.98; Ti 1.03 -2.61 2.42; Si -2.39 -0.25 -2.88; Ti 1.03 2.78 2.30; Ti -0.62 -3.70 0.24; Ti -3.52 1.56 -0.39; Ti 3.81 -0.91 0.19; Ti -2.39 -2.53 2.03; Ti -3.33 0.13 2.27; Co 1.16 -2.57 -2.88; Ti -2.52 2.76 2.00; Si -0.18 0.54 -4.29; Ti -0.79 1.59 4.04; Ti 0.83 4.34 -0.23; Si 3.39 1.95 -2.19; Co -0.18 3.92 -2.19; Ti 2.12 -4.01 -0.27; Ti 3.60 2.20 1.83; Co -1.03 -1.61 -4.19; Si 3.35 -2.49 -2.00; Ti 0.90 -0.60 4.52; Co 4.27 -0.29 -2.02; Ti -2.22 4.19 -0.47; Ti -1.75 -1.00 4.38; Co -3.30 1.86 -3.13; Co -3.24 -2.53 -2.87; Ti 3.64 -3.03 1.98; Co -0.10 -4.75 -1.99; Co -1.04 2.74 -4.36; Ti -0.76 4.88 1.96; Ti 2.65 1.51 4.35; Si 2.05 4.05 -2.82; Si 1.19 -1.67 -5.05; Co 3.33 -1.61 -4.17; Co 2.05 0.56 -5.16; Ti 3.60 -1.09 4.14; Si -2.34 4.08 -3.06; Ti -0.82 -3.70 4.25; Co -2.32 0.56 -5.19; Si -0.18 -3.86 -4.22; Si 2.03 -4.76 -2.81; Si -2.34 -4.71 -2.66; Si 1.19 2.71 -5.13; Ti -3.42 2.07 4.41; Ti 1.96 -5.23 2.12; Si 4.17 0.52 -4.33; Ti -0.65 -5.64 2.07; Ti 1.97 5.39 2.01; Co 3.32 2.79 -4.33; Si -3.19 -1.67 -5.05; Co -4.40 3.99 -2.14; Ti 5.24 -3.52 -0.30; Ti -1.77 4.23 4.42; Ti 2.68 -3.69 4.47; Co -0.13 -0.36 -6.43; Ti -2.28 -6.04 -0.20; Ti 0.87 4.66 4.47; Si -0.15 4.90 -4.31; Si -1.08 6.14 -2.02; Ti 0.93 -6.48 -0.35; Si -3.19 2.71 -5.21; Co 2.08 -3.81 -5.10; Ti -5.04 4.41 0.08; Ti -0.71 0.39 6.66; Co 4.24 -4.82 -2.01; Ti 0.93 2.51 6.20; Co -2.31 -3.80 -5.10; Ti -3.40 5.36 2.34; Si -1.00 1.87 -6.54; Co 1.16 6.18 -2.87; Si -1.00 -2.49 -6.44; Ti 0.88 -2.74 6.36; Si 4.22 -3.87 -4.21; Ti -3.51 0.13 6.20; Ti 3.80 -6.11 0.30; Ti 2.51 -0.03 6.83; Ti -1.82 -2.17 6.78; Co -1.05 -5.99 -4.20; Co 2.06 4.96 -5.17; Ti 0.87 -5.83 4.59; Co -2.31 4.96 -5.21; Si 3.37 1.87 -6.53; Si 2.00 -0.31 -7.31; Co -3.24 6.17 -3.01; Co -0.12 4.03 -6.47; Ti 5.34 -3.18 4.48; Ti -1.79 2.92 6.85; Co 1.15 1.82 -7.38; Si 3.38 -2.49 -6.45; Si -2.37 -0.31 -7.32; Co 4.25 -0.36 -6.44; Ti 5.42 -5.11 2.39; Ti -5.21 4.15 4.11; Co 1.14 -2.53 -7.32; Co -0.13 -4.71 -6.39; Ti -1.76 -6.34 4.46; Si 1.20 -6.03 -5.09; Si -4.57 4.91 -4.35; Co 3.35 -6.03 -4.21; Ti 3.85 -2.59 6.81; Co -3.25 1.82 -7.39; Ti 3.54 -6.35 4.15; Co -3.24 -2.53 -7.32; Si -5.36 6.12 -2.12; Si 0.60 -0.89 8.48; Ti -1.03 -4.99 6.90; Si 2.02 4.08 -7.31; Ti -4.95 2.60 6.63; Co 1.49 1.46 8.44; Si -2.37 4.07 -7.33; Si -0.18 0.50 -8.71; Ti -0.61 5.47 6.82; Ti 2.44 5.19 6.69; Co -1.04 -1.62 -8.62; Si 2.01 -4.67 -7.26; Co -4.52 4.04 -6.48; Ti -3.54 5.15 6.35; Ti 2.51 -5.13 6.84; Si -2.37 -4.67 -7.25; Co 4.26 -4.72 -6.38; Co -2.89 1.36 8.43; Si -0.98 6.28 -6.47; Co -1.05 2.74 -8.66; Co 1.59 -3.00 8.56; Si 0.59 3.69 8.46; Si -0.73 1.41 9.17; Si -3.80 -0.87 8.51; Co 3.33 -1.62 -8.62; Si -0.18 -3.85 -8.64; Co -1.61 -0.80 9.33; Co -2.94 -3.12 8.58; Ti 5.19 -5.29 6.13; Si 5.58 -6.04 -5.02; Co 3.33 2.74 -8.66; Co 1.15 6.23 -7.32; Si 4.20 0.51 -8.72; Si -0.71 -3.04 9.18; Si 1.18 -1.67 -9.50; Co 2.06 0.56 -9.59; Co 2.76 -0.80 9.40; Co -2.32 0.55 -9.58; Si 3.66 1.35 9.14; Si -0.17 4.89 -8.66; Si 1.20 2.69 -9.53; Si -3.74 3.70 8.55; Si 0.68 -5.15 8.71; Co -3.25 6.23 -7.33; Si -3.19 -1.67 -9.49; Co -1.61 3.67 9.40; Si 4.20 -3.85 -8.63; Co 2.78 3.66 9.30; Si -3.19 2.68 -9.53; Co 2.06 -3.80 -9.50; Co -2.32 -3.80 -9.50; Si -5.38 6.29 -6.46; Co -1.05 -6.00 -8.60; Co 1.46 5.97 8.59; Si 3.66 -3.05 9.44; Co -2.79 5.90 8.53; Si 1.45 0.55 10.68; Co 0.57 -1.72 10.66; Co -0.12 -0.37 -10.88; Co -1.59 -5.14 9.49; Co 2.06 4.93 -9.53; Si -4.56 4.89 -8.68; Co -2.32 4.93 -9.52; Co 0.59 2.70 10.62; Co 3.33 -6.00 -8.58; Si -2.92 0.54 10.67; Si -0.72 5.80 9.44; Si 4.81 -5.16 8.57; Si -0.99 1.86 -10.93; Si -0.99 -2.50 -10.90; Co 2.75 -5.14 9.60; Si 1.19 -6.05 -9.45; Co -3.76 -1.70 10.71; Co -0.11 4.01 -10.81; Si 1.44 -3.83 10.83; Co -3.80 2.67 10.63; Si 3.38 1.87 -10.97; Si 3.38 -2.49 -10.87; Co 4.26 -0.37 -10.86; Co -0.13 -4.73 -10.77; Si -2.91 -3.85 10.82; Si 1.48 4.94 10.72; Si -5.08 5.82 9.18; Si -2.93 4.93 10.75; Co 0.58 -6.11 10.77; Co -4.51 4.01 -10.83; Co 4.26 -4.73 -10.74; Si 5.58 -6.05 -9.44; Si -0.99 -6.90 -10.84; Si 3.39 -6.89 -10.78; Co 4.98 -6.04 10.78"}, "notes_on_the_results": {"doubts": ["r²SCAN gives CoSi moments here that are probably that functional's error, and which have moved its values at such interfaces by up to about 30%. So the other methods are the better guide.", "In r²SCAN, at the interface, the cell without the guest is magnetic, which may be an artefact."]}, "run_times": ["relaxations with the learned potential PET-MAD, which propose the guest's sites, 4 runs (128 to 204 atoms): 333 to 705 s each on 16 vCPUs (AMD EPYC).", "r²SCAN relaxation, 2 runs (128 to 129 atoms): 131 to 230 s each on 8 vCPUs (AMD EPYC).", "r²SCAN single point, with a search for lower electronic states, in the DFT code, 3 runs (128 to 204 atoms): 32 to 570 s each on one H200.", "r²SCAN single point, with a search for lower electronic states, in the DFT code (129 atoms): 1,040 s on 16 vCPUs (AMD EPYC).", "PBEsol stresses of the perfect crystal, for its lattice, in the DFT code (8 atoms): 11 s on 16 vCPUs (AMD EPYC).", "PBEsol single point, with a search for lower electronic states, in the DFT code (129 atoms): 360 s on 16 vCPUs (AMD EPYC).", "PBEsol single point, with a search for lower electronic states, in the DFT code, 2 runs (128 to 204 atoms): 21 to 27 s each on one H200.", "RPBE stresses of the perfect crystal, for its lattice, in the DFT code (8 atoms): 11 s on 16 vCPUs (AMD EPYC).", "RPBE single point, with a search for lower electronic states, in the DFT code (129 atoms): 407 s on 16 vCPUs (AMD EPYC).", "RPBE single point, with a search for lower electronic states, in the DFT code, 5 runs (128 to 205 atoms): 24 to 72 s each on one H100.", "r²SCAN relaxation, 7 runs (204 to 205 atoms): 303 to 1,041 s each on 16 vCPUs (AMD EPYC, Intel Xeon).", "r²SCAN relaxation, 12 runs (204 to 205 atoms): 16 to 108 s each on one H100.", "r²SCAN single point, with a search for lower electronic states, in the DFT code, in which at least one calculation stopped for want of memory (204 atoms): 12,739 s on 16 vCPUs (Intel Xeon).", "r²SCAN single point, with a search for lower electronic states, in the DFT code, 9 runs (205 atoms): 87 to 178 s each on one H100.", "PBEsol single point, with a search for lower electronic states, in the DFT code, 4 runs (204 to 205 atoms): 34 to 106 s each on one H100.", "RPBE single point, with a search for lower electronic states, in the DFT code (204 atoms): 55 s on one H200.", "r²SCAN relaxation (204 atoms): 47 s on one H200.", "r²SCAN relaxation, in which at least one calculation stopped for want of memory, 2 runs: 1,984 to 3,930 s each on 16 vCPUs (AMD EPYC, Intel Xeon).", "PBEsol single point, with a search for lower electronic states, in the DFT code, in which at least one calculation stopped for want of memory: 439 s on 32 vCPUs (Intel Xeon).", "RPBE single point, with a search for lower electronic states, in the DFT code, in which at least one calculation stopped for want of memory: 1,290 s on 32 vCPUs (Intel Xeon)."]}